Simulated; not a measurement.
{"formula": "Ta4OTe9I4", "space_group": "C2/c", "property": "electric field gradients and quadrupole couplings", "method": {"name": "r²SCAN+rVV10", "program": "dft", "known_error": "In our tests on 74 crystals, 83 quadrupole couplings of various elements lay typically 10% from the measured ones, and within 25% four times in five, though small ones can be far off."}, "notes": ["The gradients are for atoms at rest. Vzz is the tensor's principal value of largest size. A coupling is the size of eQVzz/h, for the isotope's tabulated quadrupole moment Q (Stone, IAEA, INDC(NDS)-0833, 2021). A site's number counts its element's sites in the structure's order.", "Spin–orbit coupling is left out, which can move the gradients at and beside Ta, Te and I. In our tests it moved some heavy elements' by next to nothing, and Bi's in Bi₂Se₃ by over half.", "The remaining notes are on the crystal's structure and ground state.", "Without spin–orbit coupling, a narrow gap in r²SCAN+rVV10 of a compound of Sb, Te, Hg or Tl can be too wide as well as too narrow."], "caution": "Some of these results are doubtful; see the notes after them.", "values": {"sites": {"Ta1": {"Vzz_1e21_V_per_m2": -21.9, "asymmetry": 0.81, "isotope": "181Ta", "quadrupole_coupling_size_MHz": 1675, "highest_NQR_line_MHz": 334}, "Ta2": {"Vzz_1e21_V_per_m2": -20.2, "asymmetry": 0.73, "isotope": "181Ta", "quadrupole_coupling_size_MHz": 1552, "highest_NQR_line_MHz": 314}, "O": {"Vzz_1e21_V_per_m2": 2.51, "asymmetry": 0.09, "isotope": "17O", "quadrupole_coupling_size_MHz": 1.55, "highest_NQR_line_MHz": 0.464}, "Te1": {"Vzz_1e21_V_per_m2": 9.9, "asymmetry": 0.61}, "Te2": {"Vzz_1e21_V_per_m2": 49.2, "asymmetry": 0.22}, "Te3": {"Vzz_1e21_V_per_m2": 50.8, "asymmetry": 0.28}, "Te4": {"Vzz_1e21_V_per_m2": 48.5, "asymmetry": 0.22}, "Te5": {"Vzz_1e21_V_per_m2": 51.1, "asymmetry": 0.23}, "I1": {"Vzz_1e21_V_per_m2": 23.7, "asymmetry": 0.78, "Vzz_axis": "towards a neighbouring Ta", "isotope": "127I", "quadrupole_coupling_size_MHz": 394, "highest_NQR_line_MHz": 108}, "I2": {"Vzz_1e21_V_per_m2": -30.0, "asymmetry": 0.71, "Vzz_axis": "at 90° to its shortest bond (to Ta)", "isotope": "127I", "quadrupole_coupling_size_MHz": 499, "highest_NQR_line_MHz": 139}}}, "structure": {"cell": {"a": 21.957, "b": 6.208, "c": 20.332, "beta": 122.39}, "sites": [["Ta", "8f", 0.0642, 0.0516, 0.3627], ["Ta", "8f", 0.0764, 0.288, 0.2376], ["O", "4e", 0, 0.104, 0.25], ["Te", "4e", 0, 0.648, 0.25], ["Te", "8f", 0.0187, 0.3516, 0.4284], ["Te", "8f", 0.0623, 0.0127, 0.6273], ["Te", "8f", 0.1709, 0.3568, 0.4033], ["Te", "8f", 0.1818, 0.011, 0.8374], ["I", "8f", 0.1412, 0.2021, 0.9966], ["I", "8f", 0.1763, 0.4599, 0.7251]], "relaxed_in": "r²SCAN+rVV10", "starting_structure": "a measured one from the Crystallography Open Database"}, "ground_state": {"method": "r²SCAN+rVV10", "program": "dft", "energy_above_hull_meV_per_atom": 28, "magnetic_order": "none"}, "notes_on_the_results": {"notes": ["By Löwdin's projections, I1's p orbital along the axis of Vzz holds 1.66 electrons, and the two across it 1.83 each on average; I2's p orbital along the axis of Vzz holds 1.91 electrons, and the two across it 1.70 each on average. These counts move charge from anions to cations, so they compare only between sites with like neighbours, and to about 0.03 electron. In our tests such counts followed large changes of a gradient, but not always those of about 10%.", "Where the asymmetry is near 1, Vzz's sign and axis say little.", "The remaining notes are on the crystal's structure and ground state.", "The ground state's band edges weren't searched for again with spin–orbit coupling, so its gap with that may be too wide."]}, "run_times": {"this_property": ["r²SCAN+rVV10 single point with electric field gradients (36 atoms, 36 k-points): 32 s on 16 vCPUs (AMD EPYC).", "r²SCAN+rVV10 single point (36 atoms, 36 k-points): 39 s on 16 vCPUs (AMD EPYC).", "Together these used 19 vCPU-minutes."]}}